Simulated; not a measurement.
{"formula": "BaZrAs2", "space_group": "R3m", "property": "band gap", "method": {"name": "HSE06, without phonons or spin–orbit coupling", "program": "dft", "known_error": "In our tests HSE06 closed several narrow gaps, of up to 0.3 eV, and an optical one of 0.75 eV. A zero can also be false where the real crystal has a lower symmetry."}, "values": {"band_gap_eV": 0.0}, "structure": {"cell": {"a": 4.046, "c": 22.658}, "sites": [["Ba", "3a", 0, 0, 0], ["Zr", "3a", 0, 0, 0.1708], ["As", "3a", 0, 0, 0.5699], ["As", "3a", 0, 0, 0.7701]], "relaxed_in": "r²SCAN+rVV10", "starting_structure": "a calculated one from the Alexandria database"}, "ground_state": {"method": "r²SCAN+rVV10", "program": "dft", "energy_above_hull_meV_per_atom": 57, "band_gap_eV": 0.0, "magnetic_order": "none"}, "notes_on_the_results": {"notes": ["The valence and conduction bands overlap, by at least 0.40 eV.", "The remaining notes are on the crystal's structure and ground state.", "The crystal lies 57 meV per atom above another structure of this formula, one from Alexandria in space group R-3m."]}, "run_times": {"this_property": ["HSE06 single point with band energies (4 atoms, 196 k-points, bands at 1 k-point): 21 s on 16 vCPUs (Intel Xeon)."]}}